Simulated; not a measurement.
{"formula": "ZrNbAl2", "space_group": "Pnma", "property": "electric field gradients and quadrupole couplings", "method": {"name": "r²SCAN", "program": "dft", "known_error": "In our tests on 74 crystals, 83 quadrupole couplings of various elements lay typically 10% from the measured ones, and within 25% four times in five, though small ones can be far off."}, "notes": ["The gradients are for atoms at rest. Vzz is the tensor's principal value of largest size. A coupling is the size of eQVzz/h, for the isotope's tabulated quadrupole moment Q (Stone, IAEA, INDC(NDS)-0833, 2021). A site's number counts its element's sites in the structure's order."], "caution": "Some of these results are doubtful; see the notes after them.", "values": {"sites": {"Zr": {"Vzz_1e21_V_per_m2": 6.98, "asymmetry": 0.32, "isotope": "91Zr", "quadrupole_coupling_size_MHz": 29.7, "highest_NQR_line_MHz": 8.74}, "Nb": {"Vzz_1e21_V_per_m2": -2.26, "asymmetry": 0.28, "isotope": "93Nb", "quadrupole_coupling_size_MHz": 17.5, "highest_NQR_line_MHz": 2.9}, "Al1": {"Vzz_1e21_V_per_m2": -2.04, "asymmetry": 0.07, "Vzz_axis": "towards a neighbouring Nb", "isotope": "27Al", "quadrupole_coupling_size_MHz": 7.23, "highest_NQR_line_MHz": 2.17}, "Al2": {"Vzz_1e21_V_per_m2": -1.24, "asymmetry": 0.4, "Vzz_axis": "at 58° to its shortest bond (to Al)", "isotope": "27Al", "quadrupole_coupling_size_MHz": 4.39, "highest_NQR_line_MHz": 1.28}}}, "structure": {"cell": {"a": 7.364, "b": 3.737, "c": 10.698}, "sites": [["Zr", "4c", 0.2245, 0.25, 0.1998], ["Nb", "4c", 0.4514, 0.25, 0.9085], ["Al", "4c", 0.0717, 0.25, 0.8384], ["Al", "4c", 0.3027, 0.25, 0.4862]], "relaxed_in": "r²SCAN", "starting_structure": "a calculated one from the Alexandria database"}, "ground_state": {"method": "r²SCAN", "program": "dft", "energy_above_hull_meV_per_atom": 111, "magnetic_order": "none"}, "notes_on_the_results": {"notes": ["By Löwdin's projections, Al1's p orbital along the axis of Vzz holds 0.88 electrons, and the two across it 0.76 each on average; Al2's p orbital along the axis of Vzz holds 0.83 electrons, and the two across it 0.74 each on average. These counts move charge from anions to cations, so they compare only between sites with like neighbours, and to about 0.03 electron. In our tests an imbalance of under 0.2 electron followed the gradient poorly.", "At Zr and Nb, a coarser mesh of k-points may change the gradient by up to a quarter, or by 0.04 × 10²¹ V/m² where it is small."]}, "run_times": {"this_property": ["r²SCAN single point with electric field gradients, 2 runs (16 atoms): 5 s (300 k-points) and 12 s (700 k-points) on 16 vCPUs (AMD EPYC).", "r²SCAN single point (16 atoms, 300 k-points): 13 s on 16 vCPUs (AMD EPYC).", "Together these used 8.0 vCPU-minutes."]}}